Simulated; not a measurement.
{"material": "amorphous SiO₂/largely crystalline HfO₂ with an oxide layer of 75% Hg and 25% Ta", "family": "dipole layers between amorphous silica and largely crystalline hafnia", "design": {"dopant": "Hg", "codopant": "Ta", "share": 25}, "added_cations_1e14_per_cm2": {"Hg": 5.44, "Ta": 1.81}, "method": "Learned potentials made this structure. NEP89 quenched the two films, and PET-MAD relaxed them, and then, with every mass set to 25 u, melted the middle of the stack at 5000 K, held it at 3200 K for 4.5 ps, cooled it to 1400 K in 9 ps and then to 100 K, and relaxed it. r²SCAN at 500 eV (PAW, Γ point, dipole correction) then relaxed it for up to 12 steps, towards 0.12 eV/Å. Atoms tagged 0 stayed where the potentials put them, and those tagged 2 moved as one body. The undoped stacks' and crystalline oxides' values were calculated beforehand in the DFT code, with the same PAW files. A threshold shift is the vacuum step of a blank, which is the same stack with a layer of HfO₂, less this stack's.", "check_against_measurements": "This method missed its check: for six elements, differences between mean shifts were 0.32 V off, where 0.25 was allowed and predicting no change gives 0.44. That supports a large change's direction, and not its size. The other quantities are unchecked. No measured shift was compared for Hg.", "limits": "There is no silicon channel, gate metal or fixed charge, and the layer was put at the interface by hand. The potentials have no explicit long-range electrostatics. PET-MAD's energies favour large dipoles more than r²SCAN's do, so it probably exaggerates differences between layers. The slab's free faces can set its gap. The melt's height is fixed by an assumed volume for each oxide, which the added thickness mostly repeats.", "note": "This is one small glass. Its step scatters from glass to glass by 0.6 to 1.2 V, depending on the layer, so only the mean of many is a prediction. A state's shares are as the DFT code divides it among the atoms, and another division would give other shares.", "zero_of_the_shifts": "The blank only adds HfO₂ to HfO₂, which should shift nothing, yet its vacuum step lies 0.26 ± 0.05 V from that of the stack with no layer, for an unknown cause. So the zero of these shifts is unsure by about that much, and those from the blank were mostly more negative than the measured ones.", "r2SCAN": {"vacuum_step_hafnia_less_silica_eV": -0.289, "slab_gap_eV": 2.444, "highest_filled_state_shares": {"O": 0.95, "Si": 0.0, "Hf": 0.05, "Hg": 0.0, "Ta": 0.0}, "lowest_empty_state_shares": {"O": 0.47, "Si": 0.04, "Hf": 0.04, "Hg": 0.44, "Ta": 0.0}, "threshold_shift_V": -0.709, "largest_force_left_eV_per_angstrom": 0.061, "dopants": {"Hg": {"effective_coordination_number": 1.95, "oxygen_bond_angstrom": 2.11, "share_of_its_oxygens_on_Si": 0.58, "share_of_its_oxygens_on_Hf": 0.5}, "Ta": {"effective_coordination_number": 4.77, "oxygen_bond_angstrom": 1.927, "share_of_its_oxygens_on_Si": 0.0, "share_of_its_oxygens_on_Hf": 1.0}}, "Si_O_Si_bridges": 43, "oxygens_on_one_Si": 10, "O_O_bonds": 1}, "structure_from_the_learned_potentials": {"cell_angstrom": [10.5, 10.5, 30.0], "elements": "O O Si Si Si Si O Si O O O Si O O O O O O O O Si Si Si Si O O O O O O O Si O O O O O O Si O Si O O O Si Si Si Si O O Si Si Si O O O Si O O O O O O Si Si Si O O O O O O Hf O O O Hf O Hf O O Hf Hf O Hf O O O O Hf O Hf Hf O O O O O O O O O O O O O O O O Hf O O Hf Hf O Hf O O O O Hf Hf Hf O Hf Hf Hf Hf O O O O O O Hf O O O O Hf Hf O O Hf Hg Ta O Hg Ta O Hg O O Hg O Hg O Hg O O O O O", "tags": "0100001111100111010100100100001000100110110110111110111110110001001100001121112222212221222111221122212121111112122221121212122112112221121121211111111111111111111", "positions_angstrom": [[1.488, 1.186, 7.278], [3.777, 1.395, 10.366], [5.208, 3.607, 6.622], [2.001, 6.512, 8.843], [0.108, 1.765, 7.972], [2.524, 10.424, 7.052], [8.864, 2.656, 11.402], [6.765, 3.699, 16.144], [5.198, 2.128, 12.919], [5.546, 9.946, 12.66], [6.428, 3.73, 14.57], [10.142, 4.735, 8.272], [2.964, 9.984, 8.571], [8.309, 0.462, 10.599], [5.212, 7.374, 11.975], [6.291, 2.319, 16.929], [0.076, 7.246, 5.478], [9.788, 8.916, 13.637], [6.92, 10.474, 6.49], [9.684, 8.804, 10.877], [5.449, 0.636, 6.824], [6.545, 5.991, 6.763], [4.485, 5.956, 11.821], [3.738, 6.014, 6.487], [5.057, 3.62, 8.238], [6.775, 4.088, 10.376], [7.717, 6.801, 6.008], [5.443, 2.107, 6.145], [2.614, 6.814, 5.654], [1.752, 9.341, 6.12], [2.278, 7.244, 10.213], [5.653, 4.68, 9.302], [9.348, 0.839, 7.463], [1.266, 7.563, 7.847], [4.683, 9.361, 10.295], [9.539, 5.99, 7.452], [3.376, 6.123, 8.072], [8.078, 5.96, 18.285], [8.326, 4.046, 10.812], [9.103, 8.836, 6.593], [5.608, 8.864, 11.498], [0.086, 1.634, 9.607], [10.342, 3.314, 7.492], [5.886, 4.757, 16.989], [5.039, 3.564, 13.685], [9.23, 7.217, 6.408], [5.125, 0.647, 13.654], [0.098, 4.832, 12.485], [4.53, 5.326, 10.309], [9.152, 4.496, 9.521], [9.62, 1.329, 10.914], [4.172, 0.146, 9.449], [1.796, 7.166, 11.741], [8.362, 3.904, 16.246], [0.448, 6.327, 11.945], [1.477, 8.679, 12.22], [10.47, 9.341, 12.238], [7.96, 9.428, 8.687], [0.022, 0.492, 12.001], [7.129, 8.607, 11.025], [6.523, 4.466, 6.196], [3.907, 4.44, 6.059], [3.986, 0.092, 6.304], [8.283, 9.391, 10.26], [1.427, 7.761, 6.23], [8.323, 10.082, 7.261], [5.248, 4.876, 12.725], [2.983, 6.262, 12.428], [5.176, 6.732, 6.297], [1.083, 5.178, 8.883], [6.45, 5.825, 8.414], [5.37, 0.556, 8.444], [7.003, 0.314, 16.61], [6.614, 3.43, 19.731], [7.497, 4.278, 22.7], [10.001, 6.653, 16.045], [6.756, 7.482, 17.3], [9.296, 2.528, 19.359], [7.498, 8.059, 24.078], [0.502, 6.812, 22.497], [3.998, 4.284, 22.709], [5.748, 5.394, 22.983], [3.996, 8.062, 24.084], [7.564, 0.542, 18.651], [5.748, 0.15, 22.991], [0.498, 4.283, 22.709], [9.247, 1.513, 24.471], [5.664, 5.752, 20.82], [2.246, 1.518, 24.478], [3.997, 2.814, 24.102], [5.748, 1.515, 24.469], [0.636, 6.579, 20.334], [8.755, 9.475, 19.252], [4.387, 8.741, 20.263], [2.248, 9.21, 24.515], [2.247, 3.962, 24.522], [0.496, 3.524, 16.997], [2.226, 7.496, 19.163], [9.244, 3.958, 24.52], [0.5, 9.537, 22.699], [3.99, 1.565, 22.516], [3.607, 0.365, 14.187], [2.246, 6.768, 24.462], [3.665, 3.657, 14.459], [7.496, 1.56, 22.514], [4.549, 1.669, 19.138], [0.133, 0.191, 18.748], [3.144, 10.149, 18.383], [9.278, 2.851, 20.8], [7.497, 6.232, 20.26], [6.204, 0.648, 14.849], [3.986, 6.813, 22.498], [9.665, 8.603, 15.634], [0.499, 8.06, 24.083], [5.75, 9.206, 24.51], [2.248, 0.156, 22.996], [7.498, 9.533, 22.692], [10.363, 8.271, 19.578], [8.931, 0.237, 15.827], [3.996, 9.537, 22.699], [1.452, 9.183, 18.328], [0.497, 2.813, 24.103], [7.433, 1.746, 20.359], [9.249, 6.763, 24.451], [0.317, 1.426, 20.386], [9.248, 5.394, 22.983], [2.247, 5.4, 22.987], [3.981, 6.809, 20.141], [5.849, 0.424, 20.885], [5.751, 3.96, 24.521], [5.062, 6.953, 18.299], [1.611, 2.846, 19.774], [5.746, 6.766, 24.449], [0.499, 1.565, 22.516], [7.497, 2.811, 24.099], [2.318, 5.699, 20.927], [9.105, 0.229, 20.869], [9.246, 9.203, 24.508], [0.825, 3.718, 11.604], [9.583, 5.181, 17.195], [9.249, 0.15, 22.992], [8.477, 8.753, 17.335], [7.496, 6.807, 22.495], [5.118, 3.401, 18.438], [7.916, 5.985, 13.835], [1.96, 3.925, 18.38], [7.402, 7.181, 15.379], [2.066, 5.387, 14.999], [4.002, 0.085, 20.061], [3.128, 2.91, 17.275], [3.655, 6.484, 16.699], [0.599, 5.364, 18.64], [5.938, 9.221, 16.903], [2.333, 2.527, 11.071], [0.25, 4.706, 14.063], [3.242, 1.589, 15.731], [0.874, 9.038, 16.462], [10.079, 1.806, 16.359], [3.605, 4.773, 18.906], [2.204, 0.298, 20.816], [8.845, 4.966, 12.145], [7.36, 8.087, 19.649], [9.328, 5.705, 20.844]]}, "structure_after_r2SCAN": {"cell_angstrom": [10.5, 10.5, 30.0], "elements": "O O Si Si Si Si O Si O O O Si O O O O O O O O Si Si Si Si O O O O O O O Si O O O O O O Si O Si O O O Si Si Si Si O O Si Si Si O O O Si O O O O O O Si Si Si O O O O O O Hf O O O Hf O Hf O O Hf Hf O Hf O O O O Hf O Hf Hf O O O O O O O O O O O O O O O O Hf O O Hf Hf O Hf O O O O Hf Hf Hf O Hf Hf Hf Hf O O O O O O Hf O O O O Hf Hf O O Hf Hg Ta O Hg Ta O Hg O O Hg O Hg O Hg O O O O O", "tags": "0100001111100111010100100100001000100110110110111110111110110001001100001121112222212221222111221122212121111112122221121212122112112221121121211111111111111111111", "positions_angstrom": [[1.488, 1.186, 7.278], [3.733, 1.398, 10.34], [5.208, 3.607, 6.622], [2.001, 6.512, 8.843], [0.108, 1.765, 7.972], [2.524, 10.424, 7.052], [8.868, 2.681, 11.406], [6.762, 3.703, 16.107], [5.226, 2.042, 12.895], [5.577, 9.865, 12.691], [6.337, 3.687, 14.557], [10.142, 4.735, 8.272], [2.964, 9.984, 8.571], [8.34, 0.479, 10.589], [5.276, 7.324, 11.906], [6.342, 2.316, 16.903], [0.076, 7.246, 5.478], [9.86, 9.01, 13.589], [6.92, 10.474, 6.49], [9.745, 8.842, 10.834], [5.449, 0.636, 6.824], [6.545, 5.991, 6.763], [4.5, 5.931, 11.803], [3.738, 6.014, 6.487], [5.057, 3.62, 8.238], [6.784, 4.1, 10.369], [7.717, 6.801, 6.008], [5.443, 2.107, 6.145], [2.614, 6.814, 5.654], [1.752, 9.341, 6.12], [2.262, 7.23, 10.216], [5.653, 4.68, 9.302], [9.348, 0.839, 7.463], [1.266, 7.563, 7.847], [4.714, 9.377, 10.302], [9.539, 5.99, 7.452], [3.376, 6.123, 8.072], [8.132, 6.06, 18.174], [8.333, 4.076, 10.824], [9.103, 8.836, 6.593], [5.649, 8.838, 11.487], [0.093, 1.672, 9.6], [10.342, 3.314, 7.492], [5.86, 4.738, 16.945], [4.998, 3.492, 13.621], [9.23, 7.217, 6.408], [5.3, 0.597, 13.7], [0.088, 4.865, 12.544], [4.509, 5.305, 10.287], [9.161, 4.513, 9.529], [9.637, 1.364, 10.91], [4.172, 0.146, 9.449], [1.818, 7.181, 11.757], [8.354, 3.996, 16.16], [0.465, 6.364, 12.021], [1.536, 8.719, 12.182], [10.536, 9.392, 12.187], [7.96, 9.428, 8.687], [0.084, 0.54, 11.961], [7.179, 8.618, 11.023], [6.523, 4.466, 6.196], [3.907, 4.44, 6.059], [3.986, 0.092, 6.304], [8.322, 9.408, 10.252], [1.427, 7.761, 6.23], [8.323, 10.082, 7.261], [5.231, 4.812, 12.674], [3.018, 6.288, 12.418], [5.176, 6.732, 6.297], [1.083, 5.178, 8.883], [6.45, 5.825, 8.414], [5.37, 0.556, 8.444], [7.186, 0.376, 16.563], [6.699, 3.527, 19.679], [7.563, 4.378, 22.616], [9.908, 6.861, 15.924], [6.792, 7.616, 17.227], [9.358, 2.63, 19.293], [7.564, 8.159, 23.994], [0.568, 6.912, 22.413], [4.064, 4.384, 22.625], [5.814, 5.494, 22.899], [4.062, 8.162, 24.0], [7.671, 0.648, 18.589], [5.814, 0.25, 22.907], [0.564, 4.383, 22.625], [9.313, 1.613, 24.387], [5.736, 5.848, 20.729], [2.313, 1.618, 24.394], [4.063, 2.914, 24.018], [5.814, 1.615, 24.385], [0.692, 6.69, 20.25], [8.86, 9.583, 19.148], [4.476, 8.824, 20.199], [2.314, 9.31, 24.431], [2.314, 4.062, 24.438], [0.576, 3.724, 16.868], [2.313, 7.597, 19.106], [9.31, 4.058, 24.436], [0.566, 9.637, 22.615], [4.056, 1.665, 22.432], [3.875, 0.266, 14.421], [2.312, 6.868, 24.378], [3.547, 3.546, 14.256], [7.562, 1.66, 22.43], [4.552, 1.798, 19.147], [0.23, 0.305, 18.651], [3.296, 10.255, 18.325], [9.362, 2.955, 20.732], [7.571, 6.319, 20.159], [6.54, 0.674, 14.717], [4.052, 6.913, 22.414], [9.91, 8.85, 15.599], [0.566, 8.16, 23.999], [5.816, 9.306, 24.426], [2.314, 0.256, 22.912], [7.564, 9.633, 22.608], [10.462, 8.393, 19.487], [9.173, 0.391, 15.766], [4.062, 9.637, 22.615], [1.598, 9.317, 18.314], [0.563, 2.913, 24.019], [7.538, 1.844, 20.293], [9.315, 6.863, 24.367], [0.394, 1.532, 20.299], [9.314, 5.494, 22.899], [2.313, 5.5, 22.903], [4.05, 6.894, 20.082], [5.936, 0.518, 20.803], [5.817, 4.06, 24.437], [5.136, 7.046, 18.219], [1.635, 2.975, 19.678], [5.812, 6.866, 24.365], [0.565, 1.665, 22.432], [7.564, 2.911, 24.015], [2.36, 5.786, 20.836], [9.184, 0.316, 20.779], [9.312, 9.303, 24.424], [0.831, 3.759, 11.659], [9.605, 5.322, 17.044], [9.315, 0.25, 22.908], [8.53, 8.94, 17.162], [7.562, 6.906, 22.411], [5.162, 3.505, 18.45], [7.861, 5.979, 13.834], [2.001, 4.084, 18.314], [7.063, 6.994, 15.36], [2.135, 5.317, 14.985], [4.093, 0.177, 20.038], [3.154, 3.024, 17.231], [3.791, 6.467, 16.599], [0.61, 5.509, 18.524], [6.004, 9.381, 16.854], [2.343, 2.564, 11.121], [0.203, 4.72, 14.119], [3.424, 1.565, 15.859], [1.12, 9.135, 16.418], [10.236, 2.004, 16.24], [3.664, 4.892, 18.864], [2.251, 0.358, 20.725], [8.846, 5.002, 12.154], [7.48, 8.18, 19.528], [9.391, 5.816, 20.759]]}, "run_times": ["melt and quench of 2 cells with the learned potential PET-MAD, 64 runs (163 atoms): 2,090 to 4,747 s each on 4 vCPUs (AMD EPYC, Intel Xeon).", "r²SCAN relaxation, 121 runs (163 atoms): 178 to 1,068 s each on 16 vCPUs (AMD EPYC, Intel Xeon).", "HSE06 single point, 3 runs (163 atoms): 569 to 988 s each on 16 vCPUs (AMD EPYC, Intel Xeon)."]}